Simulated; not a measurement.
{"formula": "ZrV2F8", "space_group": "C2/m", "property": "Bader charges", "method": {"name": "r²SCAN+U (U = 1 eV on V), with Bader's analysis of the density", "program": "our DFT code", "known_error": "In our tests on over 100 crystals, our DFT code's and VASP's mean charges of an element differed by 0.01 e in the median, and by about 0.3 e at most, in perchlorates, where our DFT code's match a calculation with all the electrons."}, "notes": ["Sites are numbered by element in the order of the structure's list, and are given only where an element's atoms differ by 0.05 e or more.", "A Bader charge is not an oxidation state: in a salt it's usually smaller, and in an alloy it also counts how the atoms share the space.", "Our own script averages the atoms' charges, and gives any maximum of the density on a bond between two like atoms of a non-metal or metalloid to those atoms.", "The remaining notes are on the crystal's structure and ground state.", "In our tests on five chlorides and bromides, the gap in r²SCAN with a U was up to 1.5 eV too narrow. We have tested no fluoride, whose gap may be several eV too narrow.", "r²SCAN+U can choose the wrong magnetic order, or give one to a crystal that really has none."], "values": {"mean_charges_e": {"Zr": 2.88, "V": 1.66, "F": -0.77}, "charges_of_unlike_sites_e": {"F1": -0.76, "F2": -0.81, "F3": -0.76}, "mean_basin_volumes_Å3": {"Zr": 9.9, "V": 10.6, "F": 14.3}}, "structure": {"cell": {"a": 9.598, "b": 7.115, "c": 4.283, "beta": 93.9}, "sites": [["Zr", "2a", 0, 0, 0], ["V", "4i", 0.3824, 0, 0.737], ["F", "4i", 0.1679, 0, 0.7445], ["F", "4i", 0.4003, 0, 0.2404], ["F", "8j", 0.099, 0.2093, 0.2457]], "relaxed_in": "r²SCAN+U (U = 1 eV on V)", "starting_structure": "a calculated one from the Alexandria database"}, "ground_state": {"method": "r²SCAN+U", "program": "our DFT code", "energy_above_hull_meV_per_atom": 60, "magnetic_order": "antiferromagnetic"}, "run_times": {"this_property": ["Our DFT code, r²SCAN+U single point with Bader charges (11 atoms, 288 k-points, spin-polarised): 31 s on 16 vCPUs (AMD EPYC)."]}}